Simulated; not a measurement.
{"formula": "Mg2SiO4", "space_group": "Cmc2_1", "property": "point defect", "of": {"defect": "P on Si's site"}, "method": {"name": "r²SCAN supercell at one k-point, searched from several starting structures in PBEsol, corrected for its size, and set against HSE06's band edges", "program": "VASP 6.6.1, with our DFT code for the band edges and the permittivity, and pydefect 0.10.1 for the correction"}, "notes": ["Charges from +1 to −1 were calculated, in a supercell of 112 atoms whose images lie 10.9 Å apart. There, at one mean-value k-point, away from Γ, VASP relaxed eleven defect structures with PBEsol, and then, with r²SCAN, the best at each charge that the defect held. A relaxation stops, often at its first step in the second functional, once it is predicted to gain under 4 meV more in the first or 8 meV in the second, and that gain is counted. One that runs out of steps may have up to 50 meV left. The size correction (after Kumagai and Oba) uses a static permittivity of 10.6 to 18.4 by axis.", "The remaining notes are on the crystal's structure and ground state.", "The gap in r²SCAN is typically 20 to 30% too narrow, by our tests."], "caution": "Some of these results are doubtful; see the notes after them.", "structure": {"cell": {"a": 2.765, "b": 9.376, "c": 9.366}, "sites": [["Mg", "4a", 0, 0.1091, 0], ["Mg", "4a", 0, 0.3613, 0.169], ["Si", "4a", 0, 0.373, 0.8143], ["O", "4a", 0, 0.0061, 0.253], ["O", "4a", 0, 0.2477, 0.361], ["O", "4a", 0, 0.2946, 0.642], ["O", "4a", 0, 0.4548, 0.9776]], "relaxed_in": "r²SCAN", "starting_structure": "a calculated one from the Materials Project"}, "values": {"host_band_gap_eV": 6.74, "stable_charges": [1, -1], "transition_levels": [{"charges": "+1/-1", "above_valence_band_eV": 4.64, "below_conduction_band_eV": 2.1}], "formation_energy_with_fermi_level_at_valence_band_top_eV": {"+1": -1.75, "0": 3.21, "-1": 7.54}, "formation_energy_with_fermi_level_in_mid_gap_eV": 1.63, "growth_for_these_energies": {"favours_the_defect": "most", "chemical_potentials_from_elements_at_0_K_eV": {"P": 0.0, "Si": -1.7}, "in_equilibrium_with": ["the phases into which the crystal would decompose, in its place", "elemental P", "solid Mg₁₄Si₅O₂₄", "solid MgSiO₃ from the Materials Project", "solid Mg₃(PO₄)₂ from the Materials Project"]}, "capture_of_a_carrier": {"charge_before": -1, "captures": "hole", "zero_phonon_line_eV": 4.33, "relaxation_energy_eV": 1.89, "mean_phonon_energy_meV": 69, "huang_rhys_factor": null, "classical_barrier_to_nonradiative_capture_eV": null, "emission_peak_if_radiative_eV": 2.44, "emission_width_at_300_K_eV": 0.91}}, "ground_state": {"method": "r²SCAN", "program": "our DFT code", "energy_above_hull_meV_per_atom": 208, "magnetic_order": "none"}, "notes_on_the_results": {"notes": ["Aligned by the mean electrostatic potential, HSE06's valence-band top lies 0.91 eV below r²SCAN's, and its conduction-band bottom 0.12 eV above r²SCAN's, whose gap is 5.71 eV with the supercell's settings. Unless it is said below, a deep level stays put while those edges move, so its depth changes by that edge's shift.", "The level (+1/−1) takes more than one electron at once (negative U), and there the charge 0 lies 0.31 eV higher.", "At a charge of +1, it has 6 O at 1.66 to 1.80 Å, where Si had 6 O at 1.71 to 1.88 Å. At a charge of −1, it has 3 O at 1.65 to 1.72 Å, where Si had 6 O at 1.71 to 1.88 Å (of which 3 O are now 2.30 to 2.50 Å away), and lies 0.3 Å off the site.", "Lower forms of this crystal don't count as competing phases. So where a listed phase is only such a form with defects in it, as judged by its atoms' distances to their neighbours, its energy is raised by this crystal's height above that form. These energies put the crystal 180 meV per atom above its competing phases of other formulas, so it is taken as level with them, which narrows the chemical potentials' range or fixes them.", "At a charge of −1 the defect can capture a hole from the valence-band top, which frees 4.33 eV. The atoms then move, by 2.5 amu^½ Å in mass-weighted distance, and give 1.89 eV to phonons, so the emission peaks at 2.44 eV. Of that relaxation, 0.51 eV is the correction for the cell's size, mostly for the ions' polarisation beyond it. The motion and its forces are only those within the cell. By the forces that set off that motion, the phonons' mean energy is 69 meV. That makes the band 0.85 eV wide at half its height in the cold, and 0.91 eV at 300 K. The classical barrier to capture and the Huang–Rhys factor are too sensitive to the small forces that were left on the initial structure to be given. Any error in HSE06's gap passes into these energies. This capture is at the level (0/−1), 4.33 eV above the valence-band top and 2.41 eV below the conduction-band bottom. That isn't among the levels above, since the state at a charge of 0 misses being stable by 0.31 eV where it comes nearest. In that state, with one unpaired electron and 59% of the atoms' spin on one P and one O, it has 4 O at 1.64 to 1.85 Å, where Si had 6 O at 1.71 to 1.88 Å (of which 2 O are now 2.40 Å away). Stiff modes rule the phonons' mean energy, so a Huang–Rhys factor made from it would be a lower bound. The hole is taken from its band's edge, though by this method it first traps itself in this crystal, by 0.96 eV, which would lower the zero-phonon line by as much. In our tests in GaN, this method's emission peaks were 0.15 to 0.9 eV too low.", "O₂ is taken as no richer than at 1000 K and 1 bar, and all else is at 0 K. With the Fermi level less than 1.75 eV above the valence-band top its energy is below zero, so it would form until it had pushed the Fermi level back. No growth is in equilibrium with so unstable a crystal. Its own atoms' chemical potentials are on average 0.18 eV higher than those that are used, and one element's may be many times that, which would shift the formation energies, but not the levels.", "Only the nearest neighbours are listed, so longer bonds may be left out. HSE06 often makes so wide a gap too narrow, by a few tenths of an eV or, in the widest, by over 2 eV, so levels may lie further from one edge or both than is given, and one just inside the true gap may be missed. The edges' error also passes into the formation energies of charged states, and of those with a shallow or localised carrier.", "The remaining notes are on the crystal's structure and ground state.", "The crystal lies 208 meV per atom above another structure of this formula, a measured one (COD 9014297) in space group Pnma."], "on_the_method": {"known_error": "Twenty donors' levels were 0.15 eV from measured ones on average, but the seven deeper than 0.1 eV were 0.4 off and the worst 1.4; formation energies were 0.5 eV off for Schottky and Frenkel pairs, nearly all in halides, and a like calculation of neutral oxygen vacancies was 0.8 eV off."}}, "run_times": {"this_property": ["Our DFT code, r²SCAN single point (14 atoms, 80 k-points): 11 s on 4 vCPUs (AMD EPYC).", "Our DFT code, HSE06 single point with band energies (14 atoms, 40 k-points, bands at 1 k-point): 22 s on 16 vCPUs (AMD EPYC).", "Our DFT code, r²SCAN single point with band energies (14 atoms, 225 k-points, bands at 4 k-points): 17 s on 4 vCPUs (AMD EPYC).", "Our DFT code, r²SCAN DFPT Γ-point phonons, permittivity and Born charges with their ground state (14 atoms, 80 k-points, further k-points of its own for the field's response): 29 s on 16 vCPUs (AMD EPYC).", "pydefect, finite-size charge corrections, 11 runs: 2 to 3 s each on 4 vCPUs (AMD EPYC), summing to 27 s.", "Its runs, timed or not, include those on the perfect crystal, and any on an element, but not those behind its hull of competing phases."]}}